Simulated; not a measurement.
{"formula": "Sr2RhF7", "space_group": "P2_1/c", "property": "infrared spectrum", "method": {"name": "r²SCAN, from the harmonic vibrations at Γ and the Born charges", "program": "dft", "known_error": "In our tests of r²SCAN on 200 measured infrared and Raman lines of 41 crystals, half of the frequencies were within 1.6% and nine in ten within 7%, soft ones worst, but no intensity was compared with a measurement."}, "notes": ["By symmetry, the optical modes are 30Ag + 30Bg, seen in Raman spectra alone; and 29Au + 28Bu, seen in infrared spectra alone.", "Only a few kinds of bond are examined in naming a mode's motion, so it may also stretch others.", "The lines are at their harmonic, transverse frequencies. Stability away from Γ wasn't calculated. Intensities are areas, averaged over directions and for a mole of the formula as it's written. A relative one has the largest as 100, and is null where symmetry forbids the line. Brackets give the direction of the field that is absorbed. Only the main shares of the kinetic energy are given.", "The remaining notes are on the crystal's structure and ground state.", "In our tests on compounds of Rh, Ir, Pd, Pt or Au with oxygen or a halogen, the gap in r²SCAN was typically 30 to 50% narrower than HSE06's, which may itself be too wide."], "values": {"infrared_active_lines": 57, "strongest_line_cm-1": 496, "its_intensity_km_per_mol": 371, "total_intensity_km_per_mol": 2182, "highest_polar_longitudinal_frequency_cm-1": 574, "lines": [{"frequency_cm-1": 56, "symmetry": "Au (∥ b)", "relative_intensity": 4, "raman_active": false, "kinetic_energy": "F 42%, Sr 38%, Rh 20%"}, {"frequency_cm-1": 58, "symmetry": "Ag", "relative_intensity": null, "raman_active": true, "kinetic_energy": "Sr 54%, F 30%, Rh 17%"}, {"frequency_cm-1": 63, "symmetry": "Bu (⊥ b)", "relative_intensity": 4, "raman_active": false, "kinetic_energy": "F 38%, Sr 37%, Rh 26%"}, {"frequency_cm-1": 65, "symmetry": "Ag", "relative_intensity": null, "raman_active": true, "kinetic_energy": "Sr 43%, F 31%, Rh 26%"}, {"frequency_cm-1": 68, "symmetry": "Au (∥ b)", "relative_intensity": 0, "raman_active": false, "kinetic_energy": "Sr 54%, F 29%, Rh 16%"}, {"frequency_cm-1": 77, "symmetry": "Bg", "relative_intensity": null, "raman_active": true, "kinetic_energy": "Sr 76%, F 20%"}, {"frequency_cm-1": 81, "symmetry": "Ag", "relative_intensity": null, "raman_active": true, "kinetic_energy": "Sr 45%, F 43%"}, {"frequency_cm-1": 86, "symmetry": "Au (∥ b)", "relative_intensity": 0, "raman_active": false, "kinetic_energy": "Sr 81%"}, {"frequency_cm-1": 88, "symmetry": "Ag", "relative_intensity": null, "raman_active": true, "kinetic_energy": "Sr 47%, F 39%"}, {"frequency_cm-1": 89, "symmetry": "Bg", "relative_intensity": null, "raman_active": true, "kinetic_energy": "Sr 72%, F 23%"}, {"frequency_cm-1": 91, "symmetry": "Bu (⊥ b)", "relative_intensity": 10, "raman_active": false, "kinetic_energy": "Sr 69%, F 28%"}, {"frequency_cm-1": 92, "symmetry": "Ag", "relative_intensity": null, "raman_active": true, "kinetic_energy": "Sr 44%, F 33%, Rh 24%"}, {"frequency_cm-1": 93, "symmetry": "Bg", "relative_intensity": null, "raman_active": true, "kinetic_energy": "F 60%, Rh 31%", "motion": "shifts RhF₆ groups"}, {"frequency_cm-1": 100, "symmetry": "Bg", "relative_intensity": null, "raman_active": true, "kinetic_energy": "F 60%, Rh 22%, Sr 17%"}, {"frequency_cm-1": 102, "symmetry": "Bu (⊥ b)", "relative_intensity": 11, "raman_active": false, "kinetic_energy": "Sr 52%, F 40%"}, {"frequency_cm-1": 104, "symmetry": "Bg", "relative_intensity": null, "raman_active": true, "kinetic_energy": "Sr 41%, F 38%, Rh 22%"}, {"frequency_cm-1": 107, "symmetry": "Au (∥ b)", "relative_intensity": 12, "raman_active": false, "kinetic_energy": "Sr 49%, F 32%, Rh 20%"}, {"frequency_cm-1": 109, "symmetry": "Ag", "relative_intensity": null, "raman_active": true, "kinetic_energy": "F 48%, Sr 33%, Rh 19%"}, {"frequency_cm-1": 110, "symmetry": "Bu (⊥ b)", "relative_intensity": 13, "raman_active": false, "kinetic_energy": "F 68%, Sr 23%"}, {"frequency_cm-1": 111, "symmetry": "Au (∥ b)", "relative_intensity": 2, "raman_active": false, "kinetic_energy": "F 47%, Rh 28%, Sr 25%"}, {"frequency_cm-1": 118, "symmetry": "Au (∥ b)", "relative_intensity": 2, "raman_active": false, "kinetic_energy": "F 67%, Sr 30%"}, {"frequency_cm-1": 122, "symmetry": "Bg", "relative_intensity": null, "raman_active": true, "kinetic_energy": "F 47%, Sr 28%, Rh 25%"}, {"frequency_cm-1": 122, "symmetry": "Ag", "relative_intensity": null, "raman_active": true, "kinetic_energy": "F 74%, Sr 16%"}, {"frequency_cm-1": 122, "symmetry": "Bu (⊥ b)", "relative_intensity": 2, "raman_active": false, "kinetic_energy": "Sr 64%, F 35%"}, {"frequency_cm-1": 125, "symmetry": "Au (∥ b)", "relative_intensity": 9, "raman_active": false, "kinetic_energy": "F 61%, Sr 25%"}, {"frequency_cm-1": 125, "symmetry": "Bu (⊥ b)", "relative_intensity": 12, "raman_active": false, "kinetic_energy": "F 47%, Sr 38%, Rh 15%"}, {"frequency_cm-1": 126, "symmetry": "Ag", "relative_intensity": null, "raman_active": true, "kinetic_energy": "F 60%, Sr 32%"}, {"frequency_cm-1": 130, "symmetry": "Bg", "relative_intensity": null, "raman_active": true, "kinetic_energy": "Sr 53%, F 24%, Rh 23%"}, {"frequency_cm-1": 135, "symmetry": "Au (∥ b)", "relative_intensity": 2, "raman_active": false, "kinetic_energy": "F 72%, Sr 21%", "motion": "turns RhF₆ groups"}, {"frequency_cm-1": 136, "symmetry": "Bg", "relative_intensity": null, "raman_active": true, "kinetic_energy": "Sr 48%, F 41%"}, {"frequency_cm-1": 136, "symmetry": "Ag", "relative_intensity": null, "raman_active": true, "kinetic_energy": "Sr 70%, F 26%"}, {"frequency_cm-1": 136, "symmetry": "Bu (⊥ b)", "relative_intensity": 26, "raman_active": false, "kinetic_energy": "F 44%, Sr 35%, Rh 20%"}, {"frequency_cm-1": 141, "symmetry": "Bg", "relative_intensity": null, "raman_active": true, "kinetic_energy": "F 60%, Sr 27%"}, {"frequency_cm-1": 144, "symmetry": "Ag", "relative_intensity": null, "raman_active": true, "kinetic_energy": "Sr 62%, Rh 19%, F 19%"}, {"frequency_cm-1": 146, "symmetry": "Bu (⊥ b)", "relative_intensity": 4, "raman_active": false, "kinetic_energy": "Sr 50%, F 38%"}, {"frequency_cm-1": 151, "symmetry": "Au (∥ b)", "relative_intensity": 0, "raman_active": false, "kinetic_energy": "F 63%, Sr 34%"}, {"frequency_cm-1": 152, "symmetry": "Bg", "relative_intensity": null, "raman_active": true, "kinetic_energy": "F 73%, Sr 22%", "motion": "turns RhF₆ groups"}, {"frequency_cm-1": 154, "symmetry": "Bu (⊥ b)", "relative_intensity": 1, "raman_active": false, "kinetic_energy": "F 59%, Sr 38%"}, {"frequency_cm-1": 166, "symmetry": "Au (∥ b)", "relative_intensity": 0, "raman_active": false, "kinetic_energy": "Sr 59%, F 37%"}, {"frequency_cm-1": 169, "symmetry": "Ag", "relative_intensity": null, "raman_active": true, "kinetic_energy": "F 85%", "motion": "turns RhF₆ groups"}, {"frequency_cm-1": 169, "symmetry": "Bu (⊥ b)", "relative_intensity": 15, "raman_active": false, "kinetic_energy": "F 90%"}, {"frequency_cm-1": 171, "symmetry": "Bg", "relative_intensity": null, "raman_active": true, "kinetic_energy": "Sr 78%, F 20%"}, {"frequency_cm-1": 175, "symmetry": "Au (∥ b)", "relative_intensity": 0, "raman_active": false, "kinetic_energy": "Sr 57%, F 39%"}, {"frequency_cm-1": 176, "symmetry": "Ag", "relative_intensity": null, "raman_active": true, "kinetic_energy": "F 52%, Sr 42%"}, {"frequency_cm-1": 178, "symmetry": "Bg", "relative_intensity": null, "raman_active": true, "kinetic_energy": "F 61%, Sr 37%"}, {"frequency_cm-1": 186, "symmetry": "Au (∥ b)", "relative_intensity": 3, "raman_active": false, "kinetic_energy": "F 65%, Sr 24%"}, {"frequency_cm-1": 192, "symmetry": "Bu (⊥ b)", "relative_intensity": 5, "raman_active": false, "kinetic_energy": "F 62%, Sr 30%"}, {"frequency_cm-1": 197, "symmetry": "Bg", "relative_intensity": null, "raman_active": true, "kinetic_energy": "F 57%, Sr 33%"}, {"frequency_cm-1": 200, "symmetry": "Ag", "relative_intensity": null, "raman_active": true, "kinetic_energy": "Sr 49%, F 48%"}, {"frequency_cm-1": 200, "symmetry": "Bu (⊥ b)", "relative_intensity": 0, "raman_active": false, "kinetic_energy": "F 73%, Sr 20%", "motion": "bends RhF₆ groups"}, {"frequency_cm-1": 210, "symmetry": "Au (∥ b)", "relative_intensity": 0, "raman_active": false, "kinetic_energy": "F 91%", "motion": "bends RhF₆ groups"}, {"frequency_cm-1": 214, "symmetry": "Ag", "relative_intensity": null, "raman_active": true, "kinetic_energy": "F 83%", "motion": "bends RhF₆ groups"}, {"frequency_cm-1": 215, "symmetry": "Bg", "relative_intensity": null, "raman_active": true, "kinetic_energy": "F 92%", "motion": "bends RhF₆ groups"}, {"frequency_cm-1": 218, "symmetry": "Bu (⊥ b)", "relative_intensity": 0, "raman_active": false, "kinetic_energy": "F 83%", "motion": "bends RhF₆ groups"}, {"frequency_cm-1": 219, "symmetry": "Au (∥ b)", "relative_intensity": 0, "raman_active": false, "kinetic_energy": "F 83%", "motion": "bends RhF₆ groups"}, {"frequency_cm-1": 225, "symmetry": "Bg", "relative_intensity": null, "raman_active": true, "kinetic_energy": "F 80%", "motion": "bends RhF₆ groups"}, {"frequency_cm-1": 226, "symmetry": "Ag", "relative_intensity": null, "raman_active": true, "kinetic_energy": "F 91%", "motion": "bends RhF₆ groups"}, {"frequency_cm-1": 236, "symmetry": "Bu (⊥ b)", "relative_intensity": 0, "raman_active": false, "kinetic_energy": "F 95%", "motion": "bends RhF₆ groups"}, {"frequency_cm-1": 238, "symmetry": "Au (∥ b)", "relative_intensity": 0, "raman_active": false, "kinetic_energy": "F 87%", "motion": "bends RhF₆ groups"}, {"frequency_cm-1": 243, "symmetry": "Ag", "relative_intensity": null, "raman_active": true, "kinetic_energy": "F 96%", "motion": "bends RhF₆ groups"}, {"frequency_cm-1": 244, "symmetry": "Bg", "relative_intensity": null, "raman_active": true, "kinetic_energy": "F 93%", "motion": "bends RhF₆ groups"}, {"frequency_cm-1": 247, "symmetry": "Bg", "relative_intensity": null, "raman_active": true, "kinetic_energy": "F 95%", "motion": "bends RhF₆ groups"}, {"frequency_cm-1": 251, "symmetry": "Au (∥ b)", "relative_intensity": 0, "raman_active": false, "kinetic_energy": "F 95%", "motion": "bends RhF₆ groups"}, {"frequency_cm-1": 256, "symmetry": "Ag", "relative_intensity": null, "raman_active": true, "kinetic_energy": "F 91%", "motion": "bends RhF₆ groups"}, {"frequency_cm-1": 260, "symmetry": "Bu (⊥ b)", "relative_intensity": 1, "raman_active": false, "kinetic_energy": "F 98%", "motion": "bends RhF₆ groups"}, {"frequency_cm-1": 261, "symmetry": "Au (∥ b)", "relative_intensity": 3, "raman_active": false, "kinetic_energy": "F 85%", "motion": "bends RhF₆ groups"}, {"frequency_cm-1": 265, "symmetry": "Bg", "relative_intensity": null, "raman_active": true, "kinetic_energy": "F 89%", "motion": "bends RhF₆ groups"}, {"frequency_cm-1": 265, "symmetry": "Ag", "relative_intensity": null, "raman_active": true, "kinetic_energy": "F 97%", "motion": "bends RhF₆ groups"}, {"frequency_cm-1": 266, "symmetry": "Bu (⊥ b)", "relative_intensity": 1, "raman_active": false, "kinetic_energy": "F 90%", "motion": "bends RhF₆ groups"}, {"frequency_cm-1": 270, "symmetry": "Bg", "relative_intensity": null, "raman_active": true, "kinetic_energy": "F 95%", "motion": "bends RhF₆ groups"}, {"frequency_cm-1": 273, "symmetry": "Au (∥ b)", "relative_intensity": 0, "raman_active": false, "kinetic_energy": "F 95%", "motion": "bends RhF₆ groups"}, {"frequency_cm-1": 275, "symmetry": "Bu (⊥ b)", "relative_intensity": 0, "raman_active": false, "kinetic_energy": "F 94%", "motion": "bends RhF₆ groups"}, {"frequency_cm-1": 275, "symmetry": "Ag", "relative_intensity": null, "raman_active": true, "kinetic_energy": "F 90%", "motion": "bends RhF₆ groups"}, {"frequency_cm-1": 278, "symmetry": "Ag", "relative_intensity": null, "raman_active": true, "kinetic_energy": "F 89%", "motion": "bends RhF₆ groups"}, {"frequency_cm-1": 280, "symmetry": "Bg", "relative_intensity": null, "raman_active": true, "kinetic_energy": "F 95%", "motion": "bends RhF₆ groups"}, {"frequency_cm-1": 280, "symmetry": "Au (∥ b)", "relative_intensity": 0, "raman_active": false, "kinetic_energy": "F 96%", "motion": "bends RhF₆ groups"}, {"frequency_cm-1": 288, "symmetry": "Bu (⊥ b)", "relative_intensity": 11, "raman_active": false, "kinetic_energy": "F 88%", "motion": "bends RhF₆ groups"}, {"frequency_cm-1": 307, "symmetry": "Ag", "relative_intensity": null, "raman_active": true, "kinetic_energy": "F 92%"}, {"frequency_cm-1": 309, "symmetry": "Bg", "relative_intensity": null, "raman_active": true, "kinetic_energy": "F 90%", "motion": "bends RhF₆ groups"}, {"frequency_cm-1": 310, "symmetry": "Bu (⊥ b)", "relative_intensity": 25, "raman_active": false, "kinetic_energy": "F 84%", "motion": "bends RhF₆ groups"}, {"frequency_cm-1": 313, "symmetry": "Au (∥ b)", "relative_intensity": 20, "raman_active": false, "kinetic_energy": "F 87%", "motion": "bends RhF₆ groups"}, {"frequency_cm-1": 316, "symmetry": "Ag", "relative_intensity": null, "raman_active": true, "kinetic_energy": "F 92%", "motion": "bends RhF₆ groups"}, {"frequency_cm-1": 319, "symmetry": "Bu (⊥ b)", "relative_intensity": 14, "raman_active": false, "kinetic_energy": "F 91%", "motion": "bends RhF₆ groups"}, {"frequency_cm-1": 319, "symmetry": "Au (∥ b)", "relative_intensity": 6, "raman_active": false, "kinetic_energy": "F 91%", "motion": "bends RhF₆ groups"}, {"frequency_cm-1": 320, "symmetry": "Bg", "relative_intensity": null, "raman_active": true, "kinetic_energy": "F 96%"}, {"frequency_cm-1": 333, "symmetry": "Ag", "relative_intensity": null, "raman_active": true, "kinetic_energy": "F 93%", "motion": "bends RhF₆ groups"}, {"frequency_cm-1": 334, "symmetry": "Bg", "relative_intensity": null, "raman_active": true, "kinetic_energy": "F 94%", "motion": "bends RhF₆ groups"}, {"frequency_cm-1": 354, "symmetry": "Au (∥ b)", "relative_intensity": 36, "raman_active": false, "kinetic_energy": "F 92%"}, {"frequency_cm-1": 354, "symmetry": "Bu (⊥ b)", "relative_intensity": 2, "raman_active": false, "kinetic_energy": "F 92%"}, {"frequency_cm-1": 363, "symmetry": "Bu (⊥ b)", "relative_intensity": 22, "raman_active": false, "kinetic_energy": "F 92%"}, {"frequency_cm-1": 363, "symmetry": "Au (∥ b)", "relative_intensity": 5, "raman_active": false, "kinetic_energy": "F 93%"}, {"frequency_cm-1": 408, "symmetry": "Ag", "relative_intensity": null, "raman_active": true, "kinetic_energy": "F 95%"}, {"frequency_cm-1": 411, "symmetry": "Bg", "relative_intensity": null, "raman_active": true, "kinetic_energy": "F 93%"}, {"frequency_cm-1": 463, "symmetry": "Ag", "relative_intensity": null, "raman_active": true, "kinetic_energy": "F 87%", "motion": "stretches Rh–F antisymmetrically"}, {"frequency_cm-1": 463, "symmetry": "Au (∥ b)", "relative_intensity": 3, "raman_active": false, "kinetic_energy": "F 87%", "motion": "stretches Rh–F antisymmetrically"}, {"frequency_cm-1": 464, "symmetry": "Bu (⊥ b)", "relative_intensity": 35, "raman_active": false, "kinetic_energy": "F 86%", "motion": "stretches Rh–F antisymmetrically"}, {"frequency_cm-1": 465, "symmetry": "Bg", "relative_intensity": null, "raman_active": true, "kinetic_energy": "F 86%", "motion": "stretches Rh–F antisymmetrically"}, {"frequency_cm-1": 480, "symmetry": "Bu (⊥ b)", "relative_intensity": 15, "raman_active": false, "kinetic_energy": "F 93%", "motion": "stretches Rh–F antisymmetrically"}, {"frequency_cm-1": 482, "symmetry": "Ag", "relative_intensity": null, "raman_active": true, "kinetic_energy": "F 90%", "motion": "stretches Rh–F antisymmetrically"}, {"frequency_cm-1": 482, "symmetry": "Au (∥ b)", "relative_intensity": 74, "raman_active": false, "kinetic_energy": "F 75%, Rh 24%", "motion": "stretches Rh–F antisymmetrically"}, {"frequency_cm-1": 486, "symmetry": "Bg", "relative_intensity": null, "raman_active": true, "kinetic_energy": "F 93%", "motion": "stretches Rh–F antisymmetrically"}, {"frequency_cm-1": 491, "symmetry": "Ag", "relative_intensity": null, "raman_active": true, "kinetic_energy": "F 79%, Rh 21%", "motion": "stretches Rh–F antisymmetrically"}, {"frequency_cm-1": 496, "symmetry": "Au (∥ b)", "relative_intensity": 2, "raman_active": false, "kinetic_energy": "F 88%", "motion": "stretches Rh–F antisymmetrically"}, {"frequency_cm-1": 496, "symmetry": "Bu (⊥ b)", "relative_intensity": 100, "raman_active": false, "kinetic_energy": "F 70%, Rh 30%", "motion": "stretches Rh–F antisymmetrically"}, {"frequency_cm-1": 509, "symmetry": "Bu (⊥ b)", "relative_intensity": 42, "raman_active": false, "kinetic_energy": "F 86%", "motion": "stretches Rh–F antisymmetrically"}, {"frequency_cm-1": 511, "symmetry": "Ag", "relative_intensity": null, "raman_active": true, "kinetic_energy": "F 71%, Rh 29%", "motion": "stretches Rh–F antisymmetrically"}, {"frequency_cm-1": 511, "symmetry": "Bg", "relative_intensity": null, "raman_active": true, "kinetic_energy": "F 85%", "motion": "stretches Rh–F antisymmetrically"}, {"frequency_cm-1": 512, "symmetry": "Au (∥ b)", "relative_intensity": 0, "raman_active": false, "kinetic_energy": "F 84%, Rh 15%", "motion": "stretches Rh–F antisymmetrically"}, {"frequency_cm-1": 520, "symmetry": "Ag", "relative_intensity": null, "raman_active": true, "kinetic_energy": "F 87%", "motion": "stretches Rh–F"}, {"frequency_cm-1": 523, "symmetry": "Au (∥ b)", "relative_intensity": 7, "raman_active": false, "kinetic_energy": "F 77%, Rh 23%", "motion": "stretches Rh–F antisymmetrically"}, {"frequency_cm-1": 524, "symmetry": "Bg", "relative_intensity": null, "raman_active": true, "kinetic_energy": "F 89%", "motion": "stretches Rh–F"}, {"frequency_cm-1": 526, "symmetry": "Bu (⊥ b)", "relative_intensity": 3, "raman_active": false, "kinetic_energy": "F 92%", "motion": "stretches Rh–F"}, {"frequency_cm-1": 529, "symmetry": "Bg", "relative_intensity": null, "raman_active": true, "kinetic_energy": "F 72%, Rh 27%", "motion": "stretches Rh–F antisymmetrically"}, {"frequency_cm-1": 539, "symmetry": "Ag", "relative_intensity": null, "raman_active": true, "kinetic_energy": "F 90%", "motion": "stretches Rh–F"}, {"frequency_cm-1": 540, "symmetry": "Au (∥ b)", "relative_intensity": 12, "raman_active": false, "kinetic_energy": "F 92%", "motion": "stretches Rh–F"}, {"frequency_cm-1": 553, "symmetry": "Bg", "relative_intensity": null, "raman_active": true, "kinetic_energy": "F 79%, Rh 20%", "motion": "stretches Rh–F"}, {"frequency_cm-1": 556, "symmetry": "Bu (⊥ b)", "relative_intensity": 8, "raman_active": false, "kinetic_energy": "F 80%, Rh 19%", "motion": "stretches Rh–F antisymmetrically"}]}, "structure": {"cell": {"a": 5.513, "b": 11.676, "c": 8.63, "beta": 90.76}, "sites": [["Sr", "4e", 0.2259, 0.0595, 0.1542], ["Sr", "4e", 0.2328, 0.7078, 0.054], ["Rh", "4e", 0.3121, 0.1327, 0.6796], ["F", "4e", 0.0128, 0.227, 0.7132], ["F", "4e", 0.1043, 0.6054, 0.5114], ["F", "4e", 0.1334, 0.5149, 0.1762], ["F", "4e", 0.2367, 0.1642, 0.4585], ["F", "4e", 0.3851, 0.5543, 0.8734], ["F", "4e", 0.4189, 0.1017, 0.8966], ["F", "4e", 0.4864, 0.7243, 0.313]], "relaxed_in": "r²SCAN", "starting_structure": "a calculated one from the Materials Project"}, "ground_state": {"method": "r²SCAN", "program": "dft", "energy_above_hull_meV_per_atom": 0, "magnetic_order": "none"}, "notes_on_the_results": {"notes": ["The Born charges, as means over directions and each element's atoms, are 2.56 for Sr, 2.56 for Rh and −1.10 for F. A line's dipole needn't follow from the mean Born charges, since their principal values run from −1.88 to −0.52 for F."]}, "run_times": {"this_property": ["r²SCAN DFPT Γ-point phonons, permittivity and Born charges with their ground state (40 atoms, 36 k-points, further k-points of its own for the field's response): 3.4 min on 16 vCPUs (AMD EPYC)."]}}